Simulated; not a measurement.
{"title": "Co-reactant's ligand exchange, on α-cristobalite SiO₂(101) with 4.9 single silanols per nm²: first HfCl₄ binds at O–H and loses Cl as HCl; and in this step tBuOH replaces the grafted group's Cl with OtBu, releasing HCl", "sort": "co-reactant's ligand exchange", "process": "Steps of this sort occur in a co-reactant's half-cycle of atomic layer deposition. These molecules and this surface are one of many combinations that were calculated for comparison, and need not be a working process.", "equation": "O–HfCl₃* + tBuOH → O–HfCl₂(OtBu)* + HCl", "notation": "A star marks what is bound to the surface. The atoms before a grafted atom count the surface's hydrogens that its ligands have taken, and it may be bonded to more.", "surface": "α-cristobalite SiO₂(101) with 4.9 single silanols per nm², carrying the product of O–H* + HfCl₄ → O–HfCl₃* + HCl. Its Hf atom is bonded to one O and one OH of the face's own", "molecules": ["HfCl₄, hafnium tetrachloride", "tBuOH, tert-butanol", "HCl, hydrogen chloride"], "series": [{"series": "on α-cristobalite SiO₂(101) with 4.9 single silanols per nm²: first MCl₄ binds at O–H and loses Cl as HCl; and in this step tBuOH replaces the grafted group's Cl with OtBu, releasing HCl", "what_changes": "the central atom M", "here": "Hf"}, {"series": "on α-cristobalite SiO₂(101) with 4.9 single silanols per nm²: first HfL₄ binds at O–H and loses L as HL; and in this step tBuOH replaces the grafted group's L with OtBu, releasing HL", "what_changes": "the ligand L", "here": "Cl"}, {"series": "on α-cristobalite SiO₂(101) with 4.9 single silanols per nm²: first HfCl₄ binds at O–H and loses Cl as HCl; and in this step HY replaces the grafted group's Cl with Y, releasing HCl", "what_changes": "the molecule HY", "here": "tBuOH"}], "method": {"slab": "The slab was cut from the bulk crystal, with two sheets of tetrahedra. Its lowest layers are held at the bulk's places, and their cut bonds are capped with H. Its top was annealed with the learned potential PET-MAD-S 1.6, and r²SCAN+rVV10 then chose among several forms. The cell has r²SCAN+rVV10's own lattice constants. For this record DFT relaxed all but the 40 held atoms of the slab's 115 (HfSi₃₂H₁₅O₆₄Cl₃), in a periodic cell of 12.86 by 12.86 Å at 99° (1.63 nm²) that is 27.5 Å high.", "dft": "Plane-wave PAW DFT in our DFT code, with a cutoff of 540 eV (around which the plane waves fade out), the Γ point alone, Gaussian smearing of 0.01 eV and a dipole correction. Each gas is one molecule in a box, at the same cutoff. Structures were converged on r²SCAN+rVV10's own forces, to 0.03 eV/Å unless a doubt says otherwise, by our optimiser, in which a learned potential only chooses the next point. Each energy is then a single point with a search for lower electronic states, magnetic ones included. The values in HSE06-D3(BJ), rev-vdW-DF2, RPBE and ωB97M-V are such single points on r²SCAN+rVV10's structures, and not those methods' own minima or saddles. RPBE has no dispersion term, so can put a state that dispersion binds, as it does a large adsorbed molecule, far too high.", "search": "Paths were searched with the potential PET-MAD (PET-MAD-S 1.6, learned from r²SCAN without spin), with D3(BJ) added. From 8 choices of reacting atoms it relaxed 224 poses with the bonds half made, tried to climb from 33 of them to saddles, and drove the bonds from 20 other starts, and found 18 paths, repeats included. The choices were of these sorts: at the grafted Hf, with the molecule's hydrogen going straight to the Cl; at the grafted Hf, with the molecule's proton passed on by an OH bonded to one Si; at the grafted Hf, with the molecule's proton passed on by an OH bonded to one Hf and one Si. A second learned potential made 187 further searches for saddles and relaxed 200 poses of the adsorbed gas. 6 of the lowest paths were then tried in DFT. The record gives one that runs downhill from the gas if there is one, and otherwise the lowest, preferring those without side reactions. Each saddle has a negative curvature in DFT, and was followed down on both sides. A lower path, or another reaction altogether, may exist. Any barrier between the gas and the path's start wasn't searched for in DFT.", "zero_point_terms": "They are harmonic, from the vibrations of 10 atoms at and around the reacting bonds, with all the others held. Each is for r²SCAN+rVV10's own states, and needn't suit a method whose value is between others. None is given for a value whose free molecule isn't wholly among those atoms.", "warnings": "The optimiser's points go through the program's interface for dynamics, which can warn of a trajectory's energy whenever the search jumps to an unrelated structure. A real change of electronic state at a given structure shows against its single point, and is then listed as a doubt."}, "known_errors": ["This sort of step missed our check against measurements. Against 4 measured apparent activation energies, of silanes with silica's OH and of water with Al–CH₃, with zero-point terms added, r²SCAN+rVV10 was off by 0.27 eV on average (31% of their mean size), and too low in 2. On the same structures the error was 0.26 eV (30%) in HSE06-D3(BJ), 0.28 eV (33%) in rev-vdW-DF2, 0.48 eV (56%) in RPBE. Of 5 differences over 0.3 eV between those cases, r²SCAN+rVV10 had the right sign in 3, and was off by 0.45 eV (55%) on average. One reference was measured in supercritical CO₂, and one is our slope through two measured rates. No barrier of a metal precursor, or on a nitride, was checked. As a rough test of energies, one molecule's ligand exchanges in r²SCAN+rVV10 released this share of a whole cycle's measured heat, which includes the film's condensation: 72% for Al₂O₃.", "In 97 random steps of this kind, searched with one potential, a second search with twice the tries found a path more than 0.1 eV lower, or one with no barrier, in 16, where barriers averaged 0.9 eV. Three slower ones hadn't ended, and neither search can find a mechanism that wasn't among its routes.", "On our structures, mostly of non-metals, VASP's single points repeated 133 of r²SCAN+rVV10's barriers to 0.008 eV on average (1% of their mean size), and 159 reaction energies to 0.012 eV (1%). A finer k-mesh moved such values by under 0.01 eV on average (under 1%), and by 0.17 eV at most.", "Energies are electronic ones, extrapolated to no smearing, with no zero-point, thermal or entropy terms and no spin–orbit coupling. They hold for this slab and coverage, and the slab's size wasn't varied for this case."], "reacting_bonds": {"site_and_mechanism": "at the grafted Hf, with the molecule's hydrogen going straight to the Cl", "bonds_to_form": ["H130–Cl114", "Hf112–O120"], "bonds_to_break": ["O120–H130"], "bonds_free_to_break_or_stay": ["Hf112–Cl114"]}, "outcome": "One saddle was found on the path. The path's largest rise is from the adsorbed complex to the products apart.", "values": [{"quantity": "barrier", "definition": "The energy of the saddle less that of the adsorbed complex. The path itself starts 0.06 eV above the latter, and no barrier between those two was calculated.", "eV": {"r²SCAN+rVV10": 0.8, "HSE06-D3(BJ)": 0.85, "rev-vdW-DF2": 0.75, "RPBE": 0.57, "ωB97M-V": 0.99}, "agreement": "The slab's 4 methods with dispersion span 0.24 eV, or 30% of r²SCAN+rVV10's value.", "zero_point_term_to_add_eV": {"r²SCAN+rVV10": -0.08}}, {"quantity": "saddle's energy from the gas", "definition": "The energy of the saddle less that of the reactants apart. It's negative where the saddle lies below the gas's level.", "eV": {"r²SCAN+rVV10": -0.36, "HSE06-D3(BJ)": -0.27, "rev-vdW-DF2": -0.3, "RPBE": 0.52, "ωB97M-V": -0.24}, "agreement": "The slab's 4 methods with dispersion agree on the sign, and span 0.12 eV, or 33% of r²SCAN+rVV10's value. RPBE, without dispersion, has the opposite sign to r²SCAN+rVV10."}, {"quantity": "reverse barrier", "definition": "The energy of the saddle less that of the path's end.", "eV": {"r²SCAN+rVV10": 0.05, "HSE06-D3(BJ)": 0.04, "rev-vdW-DF2": 0.06, "RPBE": 0.08, "ωB97M-V": 0.05}, "agreement": "The slab's 4 methods with dispersion span 0.02 eV.", "zero_point_term_to_add_eV": {"r²SCAN+rVV10": 0.03}}, {"quantity": "largest rise", "definition": "Each method's own largest rise from one state to a later one, between the reactants and the products, among the states that it calculated. In r²SCAN+rVV10 it's from the adsorbed complex to the products apart.", "eV": {"r²SCAN+rVV10": 1.22, "HSE06-D3(BJ)": 1.22, "rev-vdW-DF2": 1.09, "RPBE": 0.57, "ωB97M-V": 1.26}, "agreement": "The slab's 4 methods with dispersion span 0.17 eV, or 14% of r²SCAN+rVV10's value.", "zero_point_term_to_add_eV": {"r²SCAN+rVV10": -0.15}}, {"quantity": "adsorption energy", "definition": "The energy of the adsorbed complex less that of the reactants apart. It's negative where the gas binds, before it reacts. Only places near the reacting sites were searched.", "eV": {"r²SCAN+rVV10": -1.16, "HSE06-D3(BJ)": -1.12, "rev-vdW-DF2": -1.04, "RPBE": -0.05, "ωB97M-V": -1.23}, "agreement": "The slab's 4 methods with dispersion agree on the sign, and span 0.19 eV, or 16% of r²SCAN+rVV10's value. RPBE, without dispersion, has the same sign as r²SCAN+rVV10."}, {"quantity": "reaction energy", "definition": "The energy of the products apart less that of the reactants apart. It's negative where the step releases energy. The surface after was relaxed from this path's end, and may not be in its lowest form.", "eV": {"r²SCAN+rVV10": 0.06, "HSE06-D3(BJ)": 0.1, "rev-vdW-DF2": 0.04, "RPBE": 0.34, "ωB97M-V": 0.04}, "agreement": "The slab's 4 methods with dispersion agree on the sign, and span 0.06 eV. RPBE, without dispersion, has the same sign as r²SCAN+rVV10."}, {"quantity": "reaction energy to the lowest product found", "definition": "The same equation's energy, to the lowest product of a separate search over sites and conformers, which a learned potential proposed and DFT relaxed. No path to that product was calculated. This case's series take this value. Its route or site, before it relaxed: at the grafted Hf, with the molecule's proton passed on by an OH bonded to one Si. In it O105 is bonded to H130 and Si82; Hf112 is bonded to O98, O120, Cl113, O104 and Cl114; O120 is bonded to C117 and Hf112; H130 is bonded to O105.", "eV": {"r²SCAN+rVV10": -0.15, "HSE06-D3(BJ)": -0.11, "rev-vdW-DF2": -0.15, "RPBE": 0.3, "ωB97M-V": -0.17}, "agreement": "The slab's 4 methods with dispersion agree on the sign, and span 0.06 eV, or 40% of r²SCAN+rVV10's value. RPBE, without dispersion, has the opposite sign to r²SCAN+rVV10."}, {"quantity": "reaction energy before anything leaves", "definition": "The energy of the path's end less that of the reactants apart.", "eV": {"r²SCAN+rVV10": -0.41, "HSE06-D3(BJ)": -0.31, "rev-vdW-DF2": -0.36, "RPBE": 0.44, "ωB97M-V": -0.29}, "agreement": "The slab's 4 methods with dispersion agree on the sign, and span 0.12 eV, or 29% of r²SCAN+rVV10's value. RPBE, without dispersion, has the opposite sign to r²SCAN+rVV10."}, {"quantity": "desorption energy of what leaves", "definition": "The energy of the products apart less that of the path's end. It includes the surface's relaxation afterwards, and no barrier to it was searched for.", "eV": {"r²SCAN+rVV10": 0.46, "HSE06-D3(BJ)": 0.41, "rev-vdW-DF2": 0.4, "RPBE": -0.1, "ωB97M-V": 0.33}, "agreement": "The slab's 4 methods with dispersion agree on the sign, and span 0.13 eV, or 28% of r²SCAN+rVV10's value. RPBE, without dispersion, has the opposite sign to r²SCAN+rVV10.", "zero_point_term_to_add_eV": {"r²SCAN+rVV10": -0.04}}], "rate_constants": {"about": "log₁₀ of rates in s⁻¹ over one saddle at one site, by harmonic transition-state theory. Each takes its method's energies, and r²SCAN+rVV10's quantum vibrations of the atoms that the zero-point terms cover, with those under 50 cm⁻¹ raised to that. The spread is that of the methods with dispersion. It isn't the whole error, since tunnelling, other paths, anharmonic motion and the other atoms' entropy are left out. None is given where a barrier is too low for the theory, or from a molecule that the method binds by under 3kT. They haven't been checked against measurements, and aren't rates of growth or etching.", "tables": [{"of": "From the adsorbed complex over the saddle. The molecule can desorb instead, so this doesn't rank gases by how readily they react. The products lie above this saddle, so the whole step can be far slower.", "rates": [{"celsius": 100, "log10_per_second": {"r²SCAN+rVV10": 2.6, "HSE06-D3(BJ)": 2.0, "rev-vdW-DF2": 3.3, "RPBE": null, "ωB97M-V": 0.1}, "spread_in_decades": 3.2}, {"celsius": 200, "log10_per_second": {"r²SCAN+rVV10": 4.6, "HSE06-D3(BJ)": 4.2, "rev-vdW-DF2": 5.2, "RPBE": null, "ωB97M-V": 2.7}, "spread_in_decades": 2.5}, {"celsius": 300, "log10_per_second": {"r²SCAN+rVV10": 6.0, "HSE06-D3(BJ)": 5.6, "rev-vdW-DF2": 6.5, "RPBE": null, "ωB97M-V": 4.3}, "spread_in_decades": 2.2}, {"celsius": 400, "log10_per_second": {"r²SCAN+rVV10": 6.9, "HSE06-D3(BJ)": 6.6, "rev-vdW-DF2": 7.3, "RPBE": null, "ωB97M-V": 5.5}, "spread_in_decades": 1.8}]}, {"of": "Backwards from the path's end over the saddle. The molecule can desorb instead, so this doesn't rank gases by how readily they react.", "rates": [{"celsius": 100, "log10_per_second": {"r²SCAN+rVV10": 10.9, "HSE06-D3(BJ)": 11.0, "rev-vdW-DF2": 10.7, "RPBE": null, "ωB97M-V": 10.9}, "spread_in_decades": 0.3}, {"celsius": 200, "log10_per_second": {"r²SCAN+rVV10": 11.1, "HSE06-D3(BJ)": 11.2, "rev-vdW-DF2": 11.0, "RPBE": null, "ωB97M-V": 11.1}, "spread_in_decades": 0.2}, {"celsius": 300, "log10_per_second": {"r²SCAN+rVV10": 11.3, "HSE06-D3(BJ)": 11.3, "rev-vdW-DF2": 11.1, "RPBE": null, "ωB97M-V": 11.2}, "spread_in_decades": 0.2}, {"celsius": 400, "log10_per_second": {"r²SCAN+rVV10": 11.4, "HSE06-D3(BJ)": 11.4, "rev-vdW-DF2": 11.2, "RPBE": null, "ωB97M-V": 11.3}, "spread_in_decades": 0.2}]}]}, "states": {"about": "All of these are r²SCAN+rVV10's, unless a key names another method. An atom's number is its place in the cell, and a bonded neighbour is any atom within about 1.3 times the sum of the covalent radii, which at a saddle can be a mere contact. Energies count from the surface before the step, with any arriving gas far away. An imaginary wavenumber is from DFT's curvature along a direction that the optimiser's model gave, so its size is a lower limit. Stiff vibrations are the harmonic ones above 1300 cm⁻¹, of the atoms around the reacting bonds alone. A slab's gap and edges are those of the whole thin slab at its k-points, surface states and underside included, so they aren't the material's own. Where a molecule has no bound empty level, its LUMO is a state of its box. The dipole is the whole cell's, and is positive where its positive end is on top.", "in_order": [{"state": "the surface before the step", "is": "a minimum", "lengths_Å": {"Hf112–Cl114": 2.36}, "stiff_vibrations_per_cm": [3567], "bonded_neighbours_Å": {"Hf112": "O98 1.92, O104 2.35, Cl113 2.33, Cl114 2.36, Cl115 2.38", "Cl114": "Hf112 2.36"}, "bader_charges_e": {"Hf112": 2.54, "Cl114": -0.65}, "gap_eV": {"r²SCAN+rVV10": 5.37, "HSE06-D3(BJ)": 6.35}, "band_edges_from_the_vacuum_eV": {"r²SCAN+rVV10": {"highest_filled": -8.23, "lowest_empty": -2.86}, "HSE06-D3(BJ)": {"highest_filled": -8.85, "lowest_empty": -2.5}}, "dipole_e_Å": -0.46}, {"state": "the arriving gas", "is": "a molecule of C₄H₁₀O", "lengths_Å": {"O120–H130": 0.96}, "stiff_vibrations_per_cm": [1331, 3797], "bonded_neighbours_Å": {"O120": "H130 0.96, C117 1.44", "H130": "O120 0.96"}, "bader_charges_e": {"O120": -1.11, "H130": 0.55}, "homo_lumo_gap_eV": {"r²SCAN+rVV10": 6.24, "HSE06-D3(BJ)": 6.82}}, {"state": "the adsorbed complex", "is": "a minimum off the path, the lowest that was found with the gas whole, which may lie at another site", "energy_eV": -1.16, "lengths_Å": {"O120–H130": 0.98, "O120–Hf112": 2.26, "H130–O97": 1.84}, "stiff_vibrations_per_cm": [1399, 3452, 3597], "bonded_neighbours_Å": {"O97": "H101 0.97, Si73 1.64", "Hf112": "O98 1.97, O120 2.26, O104 2.38, Cl113 2.34, Cl115 2.42, Cl114 2.45", "O120": "H130 0.98, C117 1.51, Hf112 2.26", "H130": "O120 0.98"}, "bader_charges_e": {"O97": -1.46, "Hf112": 2.62, "O120": -1.19, "H130": 0.64, "sum over the atoms from the gas": 0.06}, "gap_eV": {"r²SCAN+rVV10": 4.96, "HSE06-D3(BJ)": 6.03}, "dipole_e_Å": -0.44}, {"state": "the path's start", "is": "a minimum", "energy_eV": -1.1, "lengths_Å": {"H130–Cl114": 2.42, "Hf112–O120": 2.27, "O120–H130": 0.97, "Hf112–Cl114": 2.48}}, {"state": "the saddle", "is": "a saddle", "energy_eV": -0.36, "lengths_Å": {"H130–Cl114": 1.67, "Hf112–O120": 2.05, "O120–H130": 1.1, "Hf112–Cl114": 3.64}, "angles_deg": {"O120–H130–Cl114": 164, "Hf112–Cl114–H130": 40, "H130–O120–Hf112": 107, "Cl114–Hf112–O120": 48}, "imaginary_wavenumber_per_cm": 49, "stiff_vibrations_per_cm": [1308, 1726, 3430], "bonded_neighbours_Å": {"Hf112": "O98 1.92, O120 2.05, O104 2.31, Cl113 2.34, Cl115 2.37", "Cl114": "H130 1.67", "O120": "H130 1.10, C117 1.49, Hf112 2.05", "H130": "O120 1.10, Cl114 1.67"}, "bader_charges_e": {"Hf112": 2.61, "Cl114": -0.69, "O120": -1.2, "H130": 0.58}, "gap_eV": {"r²SCAN+rVV10": 4.51, "HSE06-D3(BJ)": 5.5}, "dipole_e_Å": 0.17}, {"state": "the path's end", "is": "a minimum", "energy_eV": -0.41, "lengths_Å": {"H130–Cl114": 1.39, "Hf112–O120": 1.97, "O120–H130": 1.44, "Hf112–Cl114": 4.16}, "stiff_vibrations_per_cm": [1589, 3527], "bonded_neighbours_Å": {"Hf112": "O98 1.93, O120 1.97, O104 2.32, Cl113 2.35, Cl115 2.40", "Cl114": "H130 1.39", "O120": "C117 1.47, Hf112 1.97", "H130": "Cl114 1.39"}, "bader_charges_e": {"Hf112": 2.6, "Cl114": -0.52, "O120": -1.17, "H130": 0.46}, "gap_eV": {"r²SCAN+rVV10": 5.56, "HSE06-D3(BJ)": 6.62}, "dipole_e_Å": 0.07}, {"state": "the surface after the step", "is": "a minimum", "lengths_Å": {"Hf112–O120": 1.93}, "stiff_vibrations_per_cm": [3563], "bonded_neighbours_Å": {"Hf112": "O120 1.93, O98 1.94, O104 2.34, Cl113 2.36, Cl115 2.41", "O120": "C117 1.45, Hf112 1.93"}, "bader_charges_e": {"Hf112": 2.59, "O120": -1.2}, "gap_eV": {"r²SCAN+rVV10": 5.47, "HSE06-D3(BJ)": 6.55}, "band_edges_from_the_vacuum_eV": {"r²SCAN+rVV10": {"highest_filled": -7.35, "lowest_empty": -1.87}, "HSE06-D3(BJ)": {"highest_filled": -8.06, "lowest_empty": -1.51}}, "dipole_e_Å": -0.05}, {"state": "the leaving gas", "is": "a molecule of HCl", "lengths_Å": {"H130–Cl114": 1.28}, "stiff_vibrations_per_cm": [2972], "bonded_neighbours_Å": {"Cl114": "H130 1.28", "H130": "Cl114 1.28"}, "bader_charges_e": {"Cl114": -0.29, "H130": 0.29}, "homo_lumo_gap_eV": {"r²SCAN+rVV10": 7.77, "HSE06-D3(BJ)": 8.29}}]}, "structures": {"about": "Positions in Å of the reacting groups and the atoms that hold them, with the vacuum along +z. The slab is periodic in its plane, so two bonded atoms may be printed a cell apart. The minima and saddles are r²SCAN+rVV10's.", "the path's start": "O98 1.66 11.26 13.87; O104 4.66 11.27 14.02; Hf112 2.80 11.37 15.43; Cl113 1.18 11.64 17.10; Cl114 2.84 8.91 15.68; Cl115 3.45 13.70 15.46; C116 6.35 12.56 16.73; C117 5.95 11.19 17.22; C118 6.05 11.07 18.73; C119 6.72 10.09 16.51; O120 4.50 10.99 16.90; H121 7.40 12.72 16.98; H122 5.76 13.34 17.22; H123 6.24 12.65 15.65; H124 5.44 11.83 19.21; H125 5.73 10.08 19.07; H126 7.09 11.20 19.04; H127 6.65 10.17 15.43; H128 7.78 10.15 16.77; H129 6.37 9.10 16.80; H130 4.27 10.11 17.21", "the saddle": "O98 1.70 11.16 13.87; O104 4.71 11.34 14.06; Hf112 2.83 11.50 15.39; Cl113 1.20 11.65 17.06; Cl114 2.59 7.87 15.50; Cl115 3.54 13.75 15.56; C116 5.47 11.43 17.66; C117 5.00 10.01 17.41; C118 4.35 9.39 18.64; C119 6.11 9.14 16.84; O120 3.94 10.09 16.37; H121 6.25 11.43 18.42; H122 4.65 12.05 18.04; H123 5.88 11.88 16.76; H124 3.52 10.01 18.98; H125 3.98 8.39 18.41; H126 5.09 9.31 19.44; H127 6.53 9.58 15.94; H128 6.90 9.03 17.58; H129 5.73 8.15 16.60; H130 3.47 9.12 16.17", "the path's end": "O98 1.69 11.15 13.88; O104 4.70 11.39 14.10; Hf112 2.78 11.67 15.38; Cl113 1.08 12.07 16.95; Cl114 2.59 7.52 15.60; Cl115 3.65 13.90 15.49; C116 4.98 11.40 17.72; C117 4.48 9.99 17.41; C118 3.69 9.43 18.58; C119 5.63 9.08 17.01; O120 3.56 10.09 16.27; H121 5.66 11.37 18.57; H122 4.15 12.06 17.99; H123 5.53 11.82 16.87; H124 2.84 10.08 18.81; H125 3.31 8.43 18.34; H126 4.32 9.36 19.46; H127 6.16 9.48 16.14; H128 6.34 9.00 17.83; H129 5.26 8.08 16.77; H130 3.02 8.79 15.98"}, "run_times": ["search for the lowest product with the learned potential PET-MAD and D3(BJ), 2 runs (117 to 130 atoms): 674 to 749 s each on 16 vCPUs (AMD EPYC).", "first guesses at the step's saddles with the learned potential PET-MAD and D3(BJ), 2 runs (117 to 130 atoms): 359 to 372 s each on 16 vCPUs (AMD EPYC, Intel Xeon).", "relaxations with a learned potential, and not DFT, 3 runs (115 to 130 atoms): 42 to 51 s each on one shared H100.", "checks of the proposed structures with the learned potential PET-MAD and D3(BJ), 3 runs (117 to 130 atoms): 31 to 295 s each on 8 vCPUs (AMD EPYC, Intel Xeon).", "r²SCAN+rVV10 relaxation in our DFT code, with the learned potential PET-MAD choosing the steps, 15 runs (112 to 130 atoms): 25 to 542 s each on 16 vCPUs (AMD EPYC, Intel Xeon, Intel Xeon 6975P-C).", "r²SCAN+rVV10 single point in our DFT code, with a search for lower electronic states, 18 runs (112 to 130 atoms): 40 to 246 s each on 16 vCPUs (AMD EPYC, AMD EPYC 9755, Intel Xeon, Intel Xeon 6975P-C).", "r²SCAN+rVV10 relaxation of a molecule in our DFT code, with the learned potential PET-MAD choosing the steps, 3 runs (2 to 15 atoms): 17 to 56 s each on 8 vCPUs (AMD EPYC, AMD EPYC 9755).", "r²SCAN+rVV10 single point of a molecule in our DFT code, with a search for lower electronic states, 3 runs (2 to 15 atoms): 25 to 56 s each on 8 vCPUs (AMD EPYC, AMD EPYC 9755).", "search for the step's paths with the learned potential PET-MAD and D3(BJ) (130 atoms): 6,191 s on 16 vCPUs (AMD EPYC).", "searches for saddles and their ends with a learned potential, and not DFT, 3 runs (130 atoms): 18 to 258 s each on one shared H100.", "turning groups about their bonds, with no energies: 3 s on 4 vCPUs (AMD EPYC).", "r²SCAN+rVV10 search for saddles and their ends in our DFT code, with the learned potential PET-MAD choosing the steps (130 atoms): 1,488 s on 16 vCPUs (AMD EPYC).", "rev-vdW-DF2 single point in our DFT code, with a search for lower electronic states, 2 runs (115 to 128 atoms): 46 to 99 s each on 16 vCPUs (AMD EPYC, AMD EPYC 9755).", "RPBE single point in our DFT code, with a search for lower electronic states, 2 runs (115 to 128 atoms): 41 to 52 s each on 16 vCPUs (AMD EPYC, Intel Xeon).", "HSE06-D3(BJ) single point in our DFT code, with a search for lower electronic states (128 atoms): 260 s on 16 vCPUs (AMD EPYC).", "a run of our DFT code that needed more memory (128 atoms): 1,514 s on 16 vCPUs (Intel Xeon).", "ωB97M-V single point in our DFT code, with a search for lower electronic states (128 atoms): 805 s on 32 vCPUs (AMD EPYC).", "rev-vdW-DF2 single point of a molecule in our DFT code, with a search for lower electronic states, 2 runs (2 to 15 atoms): 17 to 36 s each on 8 vCPUs (AMD EPYC, AMD EPYC 9755).", "RPBE single point of a molecule in our DFT code, with a search for lower electronic states, 2 runs (2 to 15 atoms): 9 to 15 s each on 8 vCPUs (AMD EPYC, AMD EPYC 9755).", "HSE06-D3(BJ) single point of a molecule in our DFT code, with a search for lower electronic states, 2 runs (2 to 15 atoms): 17 to 36 s each on 8 vCPUs (AMD EPYC, AMD EPYC 9755).", "ωB97M-V single point of a molecule in our DFT code, with a search for lower electronic states, 2 runs (2 to 15 atoms): 63 to 98 s each on 8 vCPUs (AMD EPYC, AMD EPYC 9755).", "HSE06-D3(BJ) single point in our DFT code, with a search for lower electronic states (115 atoms): 17 s on one H200.", "ωB97M-V single point in our DFT code, with a search for lower electronic states (115 atoms): 38 s on one H200.", "rev-vdW-DF2 single points on 4 structures in our DFT code, with a search for lower electronic states (130 atoms): 454 s on 16 vCPUs (AMD EPYC 9755).", "RPBE single points on 4 structures in our DFT code, with a search for lower electronic states (130 atoms): 186 s on 16 vCPUs (Intel Xeon).", "HSE06-D3(BJ) single points on 4 structures in our DFT code, with a search for lower electronic states (130 atoms): 790 s on 16 vCPUs (AMD EPYC).", "ωB97M-V single points on 4 structures in our DFT code, with a search for lower electronic states (130 atoms): 8,040 s on 16 vCPUs (AMD EPYC 9755).", "r²SCAN+rVV10 force constants by finite differences in our DFT code, 5 runs (115 to 130 atoms): 460 to 1,232 s each on 16 vCPUs (AMD EPYC, AMD EPYC 9755, Intel Xeon).", "r²SCAN+rVV10 force constants by finite differences in our DFT code, 2 runs (2 to 15 atoms): 66 to 79 s each on 8 vCPUs (AMD EPYC, AMD EPYC 9755)."]}